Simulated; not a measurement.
{"property": "core-level binding energies and their shifts (XPS)", "surface": "amorphous Si₂N₂O with 1.7 NH₂, 3.4 OH and 3.4 NH per nm²", "species": "HBr (hydrogen bromide), after a reaction on the surface. It is split into Br (with no bond to the surface) and H (bonded to the surface's N). Within the adsorbate 1 Br–H bond opened.", "structure_from": "r²SCAN+rVV10 in our DFT code relaxed it, after a search with a learned potential. That search was for the whole adsorbate and met this product on the way, so other products may lie lower, and the barrier to it wasn't calculated. In that functional it lies at -1.23 eV from the clean slab and the free adsorbate.", "series": ["Core levels of the products of the adsorption of the hydrogen halides on amorphous Si₂N₂O with 1.7 NH₂, 3.4 OH and 3.4 NH per nm², changing the halogen"], "slab": "The slab was cut from a glass that learned NEP potentials quenched from the melt, and that r²SCAN+rVV10 relaxed to zero stress. Its lower part is held, and the cut bonds there are capped with H. The learned PET-MAD-S 1.6 annealed both the glass and the slab's top, and r²SCAN+rVV10 then chose among several forms. Here its cell has 38 N, 18 O, 35 Si, 25 H and Br in all, on 1.18 nm², which makes 0.85 of the added species per nm². This is one patch of 1.2 nm² of one glass, whose sites differ from each other and from other patches'. Its top has tetrahedra that share an edge, which may be unusually reactive. The clean face is metastable, as a rearranged form of a slab of 115 atoms lies about 2.6 eV lower in r²SCAN+rVV10.", "definition": "A binding energy is the energy that takes one electron out of that atom's core shell, with the other electrons relaxed and the nuclei held, as in the main line of an X-ray photoelectron spectrum (XPS). It counts from the clean face's vacuum level, with the substrate's own lines held where they are on the clean face, as spectra are aligned in practice. A measured spectrum counts from the sample's Fermi level, and so lies several eV lower, so it's the distances between the lines here, the substrate's included, that compare with one. A shift is this line less the other, so that a positive one is a higher binding energy. Its initial-state part is the change in the depth of the shell's Kohn–Sham level without a hole, and its final-state part is the rest, which is negative where the hole is better screened. Satellites, multiplets and vibrations are left out.", "method": "Plane-wave PAW DFT in VASP 6.6.1, in r²SCAN, HSE06 and PBEsol, all on that one structure, with a cutoff of 450 eV, real-space projectors, Gaussian smearing of 0.05 eV, the Γ point, and the Coulomb kernel cut off across the vacuum. The PAW files are N_GW, O, Si_GW, H and Br_GW. Each energy is the difference of two self-consistent total energies, with and without the hole (ΔSCF). The hole is spherical and has no spin, and the rest of the core is frozen. The runs have no spin. The electron leaves the slab. Our own classical correction turns the thin slab, with a hole in every cell, into a thick solid with one hole. It treats the hole as a charge in a layered dielectric (after Komsa and Pasquarello, Phys. Rev. Lett. 110, 095505, 2013), whose permittivity is the slab's own answer to a field in r²SCAN. With a hole the bands' fillings are held, with few or no empty bands, so VASP's warnings of too few bands and of their order are expected. The energy is minimised until a step gains under 3 meV, or for at most 16 steps (twice, if those still gain over 30), in PBEsol from the ground state's orbitals, and then in each other functional from the last one's. That aims at the state which grows out of the ground state, though where the hole pulls an empty level down, electrons can drift into it. Charges are Bader's, from critic2, and count the hole's own. They're only a rough guide to a shift, since a hole makes its atom's basin swell, and the border between two atoms of one element moves easily. So a species' gain of Bader electrons overstates what the hole draws from the slab, most of all where its atom is bonded to the surface. A bond here is a distance within about 0.4 Å of the sum of two covalent radii.", "scale": "The calculation gives only differences, so each functional is made to match one measured line of each element, which no shift depends on: Br 3d5/2 at 77.36 eV in HBr gas (as given by Beach, 1985); N 1s at 405.52 eV in NH3 gas (as given by Jana and Herbert, 2023); O 1s at 539.9 eV in H2O gas (as given by Ozaki et al., 2016); Si 2p3/2 at 107.1 eV in SiH4 gas (our estimate from the 107.3 eV that Ozaki et al., 2016 give for Si 2p, which we take for the doublet's centre).", "known_errors": "Our lab check was on OH, water and small molecules on oxides, half of them on TiO₂. r²SCAN missed 14 measured shifts between two lines of one element in one sample by 0.30 eV on average, or 11% of their mean size (HSE06 by 0.31 eV and PBEsol by 0.29 eV), and by 1.1 at most, and had the right sign in 14 of the 14 of 0.2 eV or more. It missed 4 distances between lines of unlike elements by 0.34 eV on average, or 0.16% (HSE06 by 0.26 eV and PBEsol by 0.53 eV), and by 0.5 at most. That met our own marks. It had no case like this one, with such a species on this sort of substrate, so these values' errors may be larger. On the molecules by which we chose the PAW files, r²SCAN's shifts differed on average from those of all-electron PySCF, whose whole core relaxes, by 0.08 eV for Br (3%; 4 molecules; 0.01 eV in the final-state part alone), 0.04 eV for N (1%; 8 molecules; 0.02 eV in the final-state part alone), 0.03 eV for O (2%; 8 molecules; 0.05 eV in the final-state part alone) and 0.18 eV for Si (7%; 6 molecules; 0.11 eV in the final-state part alone). In tests on a few insulators and semiconductors, a line moved by 0.03 eV on average and 0.16 at most with the holes twice as far apart, at the same coverage (21 holes, in PBEsol); by 0.03 eV on average and 0.10 at most with a thicker slab (9 holes, in PBEsol); by 0.01 eV on average and 0.08 at most with a finer k-mesh (15 holes, in PBEsol); by 0.03 eV on average and 0.13 at most with a cutoff of 600 eV and exact projectors (9 holes, in r²SCAN). Between our thin slabs of one compound, the distance of the substrate's own lines from each other varies by up to about 0.4 eV (0.7 in SrTiO₃). No shift of a surface species from a free molecule was checked against measurements, and such a one also has the error of the face's vacuum level. The lines are for this coverage, and include the field of the species in the other cells. In three PBEsol tests outside metals, a quarter of the coverage moved a line by 0.14 to 0.37 eV, or 14 to 27% of the species' change to the vacuum level. A line also depends on its structure: bonds 0.02 Å shorter moved one molecule's Hf 4f by 0.22 eV.", "substrate": {"about": "Its own lines are of a hole on one atom near the clean slab's middle, which is only 5 Å under its outermost atoms, moved by their initial-state shifts to the mean of that element's atoms there.", "binding_energy_eV": {"Si 2p3/2": {"r²SCAN": 106.66, "HSE06": 106.7, "PBEsol": 106.46}, "N 1s": {"r²SCAN": 402.2, "HSE06": 402.26, "PBEsol": 402.29}, "O 1s": {"r²SCAN": 536.35, "HSE06": 536.32, "PBEsol": 536.35}}, "standard_deviation_of_those_atoms'_levels_in_r²SCAN_eV": {"Si": 0.25, "N": 0.28, "O": 0.31}, "electronic_permittivity_in_the_slab's_middle_in_r²SCAN": 3.3, "change_of_the_vacuum_level_from_the_clean_face's_in_r²SCAN_eV": 1.09}, "lines": [{"line": "Br 3d5/2", "atom": "Br1", "which_is": "Br (which has no bond to the surface)", "atoms_like_it_with_itself": 1, "hydrogen_bonds": ["accepted from N, 2.08 Å from the H", "accepted from N, 2.67 Å from the H", "accepted from O, 2.44 Å from the H", "accepted from N, 2.58 Å from the H"], "height_over_the_clean_face's_outermost_heavy_atom_ang": 0.3, "binding_energy_eV": {"r²SCAN": 72.38, "HSE06": 72.34, "PBEsol": 72.49}, "shifts": [{"from": "free HBr's Br bonded to H", "eV": {"r²SCAN": -4.98, "HSE06": -5.02, "PBEsol": -4.87}, "initial-state_part_in_r²SCAN_eV": -2.88, "final-state_part_in_r²SCAN_eV": -2.1}], "in_r²SCAN": {"bader_charge_without_and_with_the_hole_e": [-0.74, 0.06], "species'_gain_of_bader_electrons_with_the_hole": 0.2, "correction_for_the_hole's_images_already_included_eV": 2.8}}, {"line": "N 1s", "atom": "N2", "which_is": "surface N bonded to 2 H and 2 Si", "atoms_like_it_with_itself": 1, "bond_lengths_ang": {"H": [1.03, 1.08], "Si": [1.79, 1.79]}, "hydrogen_bonds": ["donated to N, 2.02 Å from the H", "donated to Br, 2.08 Å from the H"], "height_over_the_clean_face's_outermost_heavy_atom_ang": -2.1, "binding_energy_eV": {"r²SCAN": 404.19, "HSE06": 404.29, "PBEsol": 404.13}, "shifts": [{"from": "the substrate's own line", "eV": {"r²SCAN": 1.99, "HSE06": 2.02, "PBEsol": 1.84}, "initial-state_part_in_r²SCAN_eV": 1.63, "final-state_part_in_r²SCAN_eV": 0.36}], "in_r²SCAN": {"bader_charge_without_and_with_the_hole_e": [-1.86, -1.56], "correction_for_the_hole's_images_already_included_eV": 2.54}}], "agreement_of_the_functionals": {"shifts_whose_sign_they_agree_on": 2, "shifts_whose_sign_they_disagree_on": 0, "their_mean_span": "0.17 eV, or 5% of the shifts' mean size"}, "clean_face's_top_atoms'_binding_energies_in_r²SCAN_eV": ["N bonded to H and 2 Si, 1.9 Å deep: 402.54", "N bonded to H and 2 Si, 1.5 Å deep: 403.23", "N bonded to 2 H and Si, 0.0 Å deep: 403.89", "N bonded to 3 Si, 2.8 Å deep: 402.23"], "structure": {"about": "In Å, with z along the outward normal. The atoms with lines are numbered, and the rest of the species and the slab's nearest atoms follow.", "cell_ang": [[10.922, 0.0, 0.0], [0.068, 10.791, 0.0], [0.0, 0.0, 22.0]], "atoms": ["Br1 0.00 0.00 0.00", "N2 0.07 -1.98 -2.44", "H -0.43 -2.86 -2.20", "H -0.09 -1.34 -1.58", "Si -0.72 -1.15 -3.82", "Si 1.84 -2.06 -2.70", "H 2.07 -1.04 -0.75", "H 1.46 2.13 0.13", "H -2.34 0.77 -1.03", "N 1.96 -0.84 -3.99", "O 2.56 -1.67 -1.32", "N -2.37 -1.50 -3.71", "N -0.35 0.50 -3.64", "O -0.25 -1.86 -5.24", "N 2.20 -3.69 -3.12", "N -2.26 -3.49 -1.67", "H -2.32 -3.23 -0.69", "Si 1.33 0.81 -3.94", "Si -3.30 -2.51 -2.63", "N -2.60 1.32 -1.85", "N 1.81 2.95 -0.36"]}, "run_times": ["the ground state of a slab in VASP, in PBEsol and then r²SCAN and then HSE06, with its answer to a field (117 atoms): 718 s on 16 vCPUs (AMD EPYC).", "a core hole of a slab in VASP, in PBEsol and then r²SCAN and then HSE06, 2 runs (117 atoms): 386 to 409 s each on 16 vCPUs (AMD EPYC, Intel Xeon)."]}